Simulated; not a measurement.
{"formula": "AgAlP2O7", "space_group": "P2_1/c", "property": "relaxed structure and formation energy", "method": {"name": "r²SCAN", "program": "dft", "known_error": "On oxides and halides in our tests, it missed measured formation enthalpies by 0.07 eV per atom and volumes by 1% on average. Its competing phases and elements may have used any of our builds. Put on one zero, their energies agreed within 0.13 meV per atom in nine of ten, but about one magnetic run in fifty ended in another state."}, "notes": ["A learned potential took the relaxation's first steps, and DFT finished it. No distortion of lower symmetry was looked for, except any that an order of spins or orbitals brings, so the crystal may be unstable against one.", "The hull is built from a list of measured and predicted phases of these elements, in the same method. Most of those were relaxed by a learned potential and then loosely by DFT, which in a few left the potential's cell as it was.", "In our tests the cohesive energies of 22 transition metals missed by 0.4 eV per atom on average, and a compound carries its elements' errors in proportion.", "A label such as P1 counts that element's sites, in the structure's order.", "The formation energy is relative to fcc Ag, fcc Al, black P (measured enthalpies usually start from red P or else from white P, which lies higher) and O₂ molecules.", "Our list of phases has no other structure of this formula, so none was compared.", "r²SCAN puts Cu's and Ag's filled d levels too high, so such a compound's gap is typically 0.8 to 1.5 eV too narrow, and can close."], "structure": {"cell": {"a": 7.235, "b": 7.816, "c": 9.33, "beta": 111.81}, "sites": [["Ag", "4e", 0.1992, 0.0278, 0.1809], ["Al", "4e", 0.2389, 0.0089, 0.7508], ["P", "4e", 0.1726, 0.7036, 0.9524], ["P", "4e", 0.4253, 0.2461, 0.0478], ["O", "4e", 0.0258, 0.5834, 0.84], ["O", "4e", 0.148, 0.61, 0.3976], ["O", "4e", 0.1812, 0.688, 0.1164], ["O", "4e", 0.3058, 0.201, 0.8815], ["O", "4e", 0.3132, 0.1339, 0.6117], ["O", "4e", 0.3831, 0.6458, 0.9466], ["O", "4e", 0.4965, 0.5874, 0.3517]], "relaxed_in": "r²SCAN", "before_relaxation": {"source": "a guess, made by putting other elements into another crystal's structure, and relaxing or resizing it with learned potentials", "space_group": "P2_1/c", "cell": {"a": 7.236, "b": 7.885, "c": 9.371, "beta": 111.87}, "sites": [["Ag", "4e", 0.2014, 0.0305, 0.1849], ["Al", "4e", 0.2389, 0.0089, 0.7504], ["P", "4e", 0.1724, 0.7037, 0.9521], ["P", "4e", 0.4257, 0.2455, 0.0483], ["O", "4e", 0.0257, 0.5841, 0.8394], ["O", "4e", 0.1474, 0.6115, 0.3967], ["O", "4e", 0.1811, 0.6868, 0.115], ["O", "4e", 0.307, 0.1988, 0.8828], ["O", "4e", 0.3128, 0.1355, 0.6116], ["O", "4e", 0.3835, 0.6468, 0.9466], ["O", "4e", 0.4961, 0.5883, 0.351]]}}, "values": {"formation_energy_eV_per_atom": -2.366, "energy_above_hull_meV_per_atom": 0, "cohesive_energy_eV_per_atom": 5.38, "band_gap_eV": 3.93, "gap_is_direct": false, "least_direct_gap_eV": 3.94, "density_g_per_cm3": 4.19, "volume_Å3_per_atom": 11.13, "magnetic_order": "none", "dimensions_of_bonding": 3, "is_polar": false, "nearest_neighbours_Å": {"P–O": 1.5, "Al–O": 1.86, "Ag–O": 2.38}, "neighbours": {"Ag": "8 O at 2.38 to 2.91 Å [2 more O at 3.42 to 3.44 Å]", "Al": "6 O at 1.86 to 1.96 Å [AlO₆ octahedron, angles 85 to 94°]", "P1 and P2": "4 O at 1.50 to 1.61 Å", "O1 and O3": "1 P at 1.51 Å, 1 Al at 1.88 to 1.93 Å (P–O–Al 130 to 147°) and 1 Ag at 2.43 to 2.72 Å", "O2": "1 P at 1.53 Å, 1 Al at 1.96 Å (P–O–Al 131°) and 2 Ag at 2.43 and 2.75 Å", "O4 and O5": "1 P at 1.50 to 1.51 Å, 1 Al at 1.86 to 1.88 Å (P–O–Al 140 to 161°) and 1 Ag at 2.74 to 2.91 Å", "O6": "2 P at 1.61 Å (132° apart) and 1 Ag at 2.70 Å", "O7": "1 P at 1.53 Å, 1 Al at 1.90 Å (P–O–Al 134°) and 1 Ag at 2.38 Å"}, "shortest_distances_of_other_pairs_Å": {"Ag–P": 2.94, "Ag–Al": 3.47, "Ag–Ag": 3.56}, "lowest_mixture_of_other_formulas": [{"formula": "AlP3O9", "space_group": "P2_1/c", "share_of_atoms": 0.394, "formation_energy_eV_per_atom": -2.554, "structure_is_from": "the Materials Project"}, {"formula": "AlPO4", "space_group": "P3_221", "share_of_atoms": 0.364, "formation_energy_eV_per_atom": -2.86, "structure_is_from": "the Materials Project"}, {"formula": "Ag3PO4", "space_group": "C2/c", "share_of_atoms": 0.242, "formation_energy_eV_per_atom": -1.234, "structure_is_by_analogy": true}], "energy_above_that_mixture_meV_per_atom": -20}, "notes_on_the_results": {"notes": ["Through its 8 O, Ag shares edges with 1 Ag, 2 Al and 3 P, and corners with 3 Al and 3 P. Through its 6 O, Al shares edges with 2 Ag, and corners with 3 Ag and 6 P. Through its 4 O, P1 shares edges with 2 Ag, and corners with 1 Ag, 3 Al and 1 P (P–O–P 132°). Through its 4 O, P2 shares an edge with 1 Ag, and corners with 2 Ag, 3 Al and 1 P (P–O–P 132°).", "The Ag₃PO₄ in the mixture lies 12 meV per atom below a measured form, which is in space group P-43n (COD 1007043).", "The relaxed crystal is itself among the listed phases, one built by analogy with a form of AgInP₂O₇.", "No moments survive from a start with parallel spins.", "The band gap is indirect, from a point near k = (0.31, 0, 0.08) to Γ. The least direct gap lies at Γ. Here k is in the reciprocal axes of the conventional cell."]}, "run_times": {"relaxation_and_ground_state": ["The learned potential PET-MAD, first guess at the structure, which DFT may not use (44 atoms): 18 s on 4 vCPUs (AMD EPYC).", "r²SCAN single point, 2 runs (44 atoms): 16 s (24 k-points, spin-polarised) and 20 s (80 k-points) on 16 vCPUs (AMD EPYC).", "r²SCAN relaxation (44 atoms, 24 k-points, 8 steps): 20 s on 16 vCPUs (AMD EPYC).", "r²SCAN single point with band energies, 2 runs (44 atoms, 24 k-points): 14 s (bands at 15 k-points) and 32 s (bands at 76 k-points) on 16 vCPUs (AMD EPYC).", "Together these used 28 vCPU-minutes."]}}